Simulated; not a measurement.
{"fragment": "CH2CHO", "formula": "C2H3O", "face": "Ru(0001)", "about": "Part of a network of reactions for the thermal atomic layer deposition of Ru on itself. The slab was cut from the crystal at rev-vdW-DF2's lattice (a = 2.711, c = 4.276 Å), and is 6.4 Å thick, with its lowest 50% of atoms held. In rev-vdW-DF2's tests of this slab with Cl, CO and an adatom, a finer k-mesh than the energies' moved an energy of adsorption by up to 0.01 eV (0.5%), a wider cell (where the site was the same) by 0.01 eV (0.6%), and more held layers by 0.07 eV (3.3%), where the percentages are of those energies' mean size.", "method": "Plane-wave PAW DFT. rev-vdW-DF2 made the structures and vibrations, from starts that learned potentials proposed, and r²SCAN+rVV10, optB88-vdW and RPBE are single points on those structures. optB88-vdW is close kin to rev-vdW-DF2, so their agreement shows little, and RPBE has no dispersion, so it binds large fragments too weakly. A star marks what is adsorbed. Each fragment is alone in its cell on a clean face, where a film that grows is crowded and rough. Energies are electronic, with no zero-point energy unless they say so. The slab is Ru64, with its lowest 32 atoms held, in a cell of 1.02 nm² by 22.5 Å, with a dipole correction. Its k-mesh is 2×2 shifted for structures and 3×3 shifted for energies, which are extrapolated from a Gaussian smearing of 0.2 eV. Each energy had a search for lower electronic states. rev-vdW-DF2's also tested for a magnet, and the other methods have spin only where it found one. Free molecules and solids were relaxed in rev-vdW-DF2 too, in cells and meshes of their own, and each method has one cutoff for them and the slab. Atoms count as bonded within 1.22 times the sum of their covalent radii plus 0.1 Å, and hollows of different stacking aren't told apart. Wavenumbers are with the slab held still, so by the reduced mass the stretch of a bond to one of its atoms is too low, by up to about half where that atom is much the lighter.", "search": "The learned potential PET-MAD relaxed 112 starts, which were made by docking it at random sites. It then tried 64 changes to the lowest. Another learned potential relaxed 144 more starts. DFT relaxed 5 of the proposed structures.", "known_errors": ["Against 9 binding energies of H, O and small molecules on Ru, Rh and Ir, derived from measurements, the mean absolute error was 0.33 eV (29% of the mean size) in rev-vdW-DF2, 0.49 (43%) in r²SCAN+rVV10, 0.33 (29%) in optB88-vdW and 0.29 (25%) in RPBE. In rev-vdW-DF2, all of them were too strong. RPBE's error is mostly that of NH₃ and two alkanes, which it binds too weakly or not at all. In rev-vdW-DF2, 7 differences between them of over 0.2 eV (0.61 on average) were 25% off, and 100% had the right sign. So rev-vdW-DF2 missed our pass mark (0.2 eV and 25%, with differences under 50% off and 85% right in sign). Trends between faces are barely tested. No measured case had a halogen, a precursor or a large ligand, or was on Mo or a compound.", "A random 75 early fragments were searched again, about three times as hard and from another seed. In rev-vdW-DF2 that found a state over 0.1 eV lower (3% of a mean formation energy) in 6 of them, by at most 0.8 eV. The larger ones among them had had about 50 to 65 starts on PET-MAD, where later ones have 112."], "formation_energy_eV": {"reaction": "2 CH4(g) + H2O(g) → CH2CHO* + 3.5 H2(g)", "rev-vdW-DF2": 1.45, "r²SCAN+rVV10": 1.53, "optB88-vdW": 1.47, "RPBE": 2.7, "range": "1.25 eV, 70% of their mean size (0.08 eV without RPBE)", "signs": "agree"}, "in_rev-vdW-DF2": {"bonded": "C to 2 Ru; C to 1 Ru; O to 2 Ru", "bonds_to_the_slab_Å": {"C1–Ru(s)": [2.22, 2.49], "C4–Ru(s)": [2.21], "O6–Ru(s)": [2.18, 2.25]}, "own_bonds_Å": {"C1–H2": 1.13, "C1–H3": 1.09, "C1–C4": 1.44, "C4–H5": 1.1, "C4–O6": 1.36}, "bader_charge_e": -0.59, "bader_charges_e": {"C1": -0.21, "H2": 0.03, "H3": 0.06, "C4": 0.48, "H5": 0.07, "O6": -1.01}, "work_function_eV": {"clean": 5.3, "with_it": 4.85}, "d_band_centre_of_the_bonded_atoms_when_clean_eV": -1.46, "largest_move_of_a_slab_atom_Å": 0.07, "wavenumbers_cm-1": "106 164 200 304 358 444 522 726 813 914 963 1088 1155 1313 1346 2643 3012 3047", "poses_and_their_eV_above_it_on_the_structures_mesh": [["C to 2 Ru; C to 1 Ru; O to 2 Ru", 0.0], ["C to 1 Ru; C to 3 Ru; O to 1 Ru", 0.05], ["C to 1 Ru; C to 2 Ru; O to 1 Ru", 0.05]], "structure_Å": "C1 0.00 0.00 1.96; H2 -1.01 0.51 2.04; H3 0.05 -0.93 2.54; C4 1.13 0.88 2.07; H5 1.99 0.59 2.69; O6 1.05 2.20 1.79; Ru(s) -1.57 0.08 0.03; Ru(s) 1.11 0.02 0.04; Ru(s) -0.18 2.47 0.01; Ru(s) 2.44 2.42 0.04"}, "run_times": ["a search for a fragment's poses with the learned potential PET-MAD (70 atoms): 307 s on 16 vCPUs (Intel Xeon).", "relaxations with a learned potential, and not DFT (70 atoms): 6 s on one shared H100.", "rev-vdW-DF2 relaxation of a slab, 6 runs (64 to 70 atoms): 29 to 97 s each on 16 vCPUs (AMD EPYC).", "rev-vdW-DF2 single point on a slab, with a search for lower electronic states, 4 runs (64 to 70 atoms): 16 to 378 s each on 16 vCPUs (AMD EPYC).", "r²SCAN+rVV10 single point on a slab, with a search for lower electronic states, 2 runs (64 to 70 atoms): 130 to 200 s each on 16 vCPUs (AMD EPYC).", "optB88-vdW single point on a slab, with a search for lower electronic states, 2 runs (64 to 70 atoms): 32 to 74 s each on 16 vCPUs (AMD EPYC).", "RPBE single point on a slab, with a search for lower electronic states, 2 runs (64 to 70 atoms): 24 to 63 s each on 16 vCPUs (AMD EPYC).", "rev-vdW-DF2 force constants of an adsorbate by finite differences in the DFT code (70 atoms): 721 s on 16 vCPUs (AMD EPYC)."]}